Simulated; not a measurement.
{"formula": "MgPd14Cu", "space_group": "Amm2", "property": "magnetic ground state among collinear orders", "method": {"name": "r²SCAN", "program": "dft", "known_error": "On metals with no moment on V to Ni or in an f shell in our tests, it told rightly whether a magnet has a net moment or is an antiferromagnet in 4 of 7, gave moments to 7 of 18 that have no magnetic order, and made weak magnets' moments several times too large. Its competing phases and elements may have used any of our builds. Put on one zero, their energies agreed within 0.13 meV per atom in nine of ten, but about one magnetic run in fifty ended in another state."}, "notes": ["The moments are spins alone, and a site's is that within a sphere whose radius is about 0.4 of its atom's shortest bond.", "A label such as Pd1 counts that element's sites, in the structure's order."], "caution": "Some of these results are doubtful; see the notes after them.", "values": {"magnetic_order": "ferromagnetic", "kind_of_order_is_decided_in_this_method": false, "net_moment_μB_per_formula_unit": 3.94, "magnetisation_T": 0.19, "site_moments_μB": {"Pd1": 0.37, "Pd2": 0.36, "Pd3": 0.29, "Pd4": 0.3, "Pd5": 0.22, "Pd6": 0.4, "Pd7": 0.26}, "spin_polarisation_at_fermi_level_percent": -55, "list_of_orders": [{"order": "parallel spins", "energy_meV_per_magnetic_atom": 0}, {"order": "spins opposed in all of the Pd7–Pd7 pairs at 4.42 Å (0.2 μB on only 6/7 of the Pd)", "energy_meV_per_magnetic_atom": 3.2}, {"order": "no moments", "energy_meV_per_magnetic_atom": 6.6}]}, "structure": {"cell": {"a": 9.036, "b": 5.523, "c": 9.503}, "sites": [["Mg", "2a", 0, 0, 0], ["Pd", "2b", 0.5, 0, 0.1664], ["Pd", "2b", 0.5, 0, 0.6659], ["Pd", "4c", 0.2455, 0, 0.3342], ["Pd", "4c", 0.2491, 0, 0.8333], ["Pd", "4d", 0, 0.2498, 0.7506], ["Pd", "4e", 0.5, 0.2495, 0.4165], ["Pd", "8f", 0.2444, 0.2487, 0.582], ["Cu", "2a", 0, 0, 0.5]], "relaxed_in": "r²SCAN", "starting_structure": "a calculated one from the Alexandria database"}, "ground_state": {"method": "r²SCAN", "program": "dft", "energy_above_hull_meV_per_atom": 27}, "notes_on_the_results": {"notes": ["By their coarse meshes of k-points, the list's energies can be several meV off.", "The polarisation is averaged over about 0.1 eV, and is negative since it favours the minority spin.", "The magnetic order is undecided, since the lowest states are too close to rank with confidence. One of them has opposed spins and no net moment, and the values are for another. DFT often gives a metal weak moments that the real one lacks, so this one's may not be real.", "This is the lowest state found from 49 collinear starts. The list's distances and energies, per Pd, are from rougher runs with fewer k-points, on the structure relaxed from parallel spins. With the full k-points, and relaxed only where that promised a gain, the best other state lies 3.2 meV per Pd higher."]}}